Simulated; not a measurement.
{"formula": "RbTcO2F4", "space_group": "P-42_1m", "property": "refractive index and optical absorption", "method": {"name": "r²SCAN+rVV10 by independent particles, moved to HSE06's gap, without excitons, local fields, phonons or spin–orbit coupling", "program": "dft", "known_error": "In our tests on 54 crystals with direct gaps over 1.2 eV, it missed the refractive index measured below the gap by 3% on average, while Abbe numbers were about a quarter too high, and absorption near the edge was often only half the measured."}, "notes": ["Local fields would lower the index and the absorption most for light polarised perpendicular to its layers. In our tests on four layered semiconductors, that index less the one within the layers was 0.2 to 0.6 too high, so a large birefringence may be half the real one, and a small one many times too small or of the wrong sign.", "The onsets share the error of HSE06's gap. In our tests on 35 oxides of early transition metals to which it gave over 4 eV, HSE06's gap was always wider than the measured one, mostly an edge of absorption, by 1.0 eV on average.", "The remaining notes are on the crystal's structure and ground state.", "The gap of a halide in r²SCAN+rVV10 is typically 25 to 35% too narrow, by our tests."], "values": {"refractive_index_at_long_wavelengths": 1.67, "electronic_permittivity": 2.8, "refractive_index_at_589_nm": 1.71, "refractive_index_at_589_nm_by_polarisation": {"across c": 1.72, "along c": 1.7}, "birefringence_at_long_wavelengths": 0.019, "birefringence_at_589_nm": 0.023, "abbe_number": 23, "onset_of_direct_absorption_at_1_per_μm_eV": 4.25, "onset_above_band_gap_eV": 0.02, "onset_of_direct_absorption_at_10_per_μm_eV": 5.24, "direct_absorption_at_589_nm_per_μm": 0, "efficiency_of_an_ideal_solar_cell_0.5_μm_thick_by_direct_absorption_percent": 0.0}, "structure": {"cell": {"a": 5.602, "c": 9.57}, "sites": [["Rb", "2c", 0, 0.5, 0.109], ["Tc", "2c", 0, 0.5, 0.6843], ["O", "4e", 0.1657, 0.6657, 0.5772], ["F", "4e", 0.157, 0.657, 0.848], ["F", "4e", 0.2667, 0.7667, 0.2848]], "relaxed_in": "r²SCAN+rVV10", "starting_structure": "a guess, made by putting other elements into another crystal's structure, and relaxing or resizing it with learned potentials"}, "ground_state": {"method": "r²SCAN+rVV10", "program": "dft", "energy_above_hull_meV_per_atom": 12, "magnetic_order": "none"}, "notes_on_the_results": {"notes": ["Every transition is moved up by 1.31 eV, which makes the least direct gap 4.25 eV, as in HSE06. That is also its band gap, to within 0.02 eV.", "The transition across r²SCAN+rVV10's least direct gap, at A, is forbidden or nearly so: its Kane energy 2|p|²/m is under 0.01 eV. The first transition at that point whose mean Kane energy is 1 eV or more lies 1.16 eV higher.", "Up to 11 eV, the mean ε₂, smoothed by 0.1 eV, has 6 peaks, of which the lowest in energy and the most prominent are 4.9 at 5.4 eV, 5.8 at 6.1 eV, 2.4 at 9.1 eV and 9.3 at 10.6 eV."]}, "run_times": {"this_property": ["HSE06 single point (16 atoms, 32 k-points): 15 s on 16 vCPUs (AMD EPYC).", "r²SCAN+rVV10 single point with independent-particle optics (16 atoms, 75 k-points, 133 bands, k·p interpolation between the k-points): 63 s on 4 vCPUs (Intel Xeon).", "r²SCAN+rVV10 single point with independent-particle optics (16 atoms, 75 k-points, 1 k-point for the optics, 39 empty bands): 49 s on 4 vCPUs (Intel Xeon).", "Together these used 11 vCPU-minutes."]}}